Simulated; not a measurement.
{"formula": "Sr2Ca(AsO4)2", "space_group": "R-3m", "property": "Seebeck coefficient against doping and temperature", "of": {"carriers": "electrons"}, "method": {"name": "Boltzmann equation at a constant relaxation time, on r²SCAN's bands with spin–orbit coupling", "program": "The DFT code and BoltzTraP2 26.3.1", "known_error": "In our only tests with gaps over 1 eV in r²SCAN, on three oxides and TiCoSb, whose gaps reach 2.2 eV, it fell short of all 14 measured coefficients, typically by a third."}, "notes": ["BoltzTraP2 interpolated the bands from 98 k-points that symmetry leaves distinct, and misses further points near the edges by about 1 meV.", "Each mass is that of one parabolic band with as many electrons and the same conductivity or Seebeck coefficient.", "The values without an axis are for grains of all orientations side by side.", "While one sign of carrier conducts, the coefficient depends on how the relaxation time changes with energy, and not on its length. The second set of values has scattering in proportion to the density of states, which in doped crystals missed measurements by more, nearly always falling short, and sometimes had the wrong sign.", "The highest power factor is sought among the dopings of 10¹⁷ to 10²¹ per cm³ that give the coefficient the carriers' own sign, and leave the Fermi level within 0.5 eV of the gap.", "Doping only moves the Fermi level in the static crystal's bands, which is crude at 10²¹ per cm³. Phonon drag and polarons are left out, and whether the crystal can be so doped or so heated isn't calculated.", "The remaining notes are on the crystal's structure and ground state.", "The gap in r²SCAN is typically 20 to 30% too narrow, by our tests."], "caution": "Some of these results are doubtful; see the notes after them.", "values": {"net_doping_per_cm3": [1e+18, 1e+19, 1e+20, 1e+21], "seebeck_coefficient_microvolt_per_K": {"300 K": [-385, -196, -60, null], "600 K": [-476, -281, -112, null], "900 K": [-530, -333, -152, null]}, "seebeck_coefficient_with_scattering_by_density_of_states_microvolt_per_K": {"300 K": [-335, -154, -37, null], "600 K": [-425, -233, -74, null], "900 K": [-477, -282, -107, null]}, "seebeck_coefficient_by_axis_microvolt_per_K": {"a": {"300 K": [-385, -196, -60, null], "600 K": [-476, -281, -112, null], "900 K": [-530, -333, -153, null]}, "c": {"300 K": [-385, -196, -60, null], "600 K": [-475, -280, -111, null], "900 K": [-529, -332, -152, null]}}, "conductivity_over_relaxation_time_1e18_per_ohm_m_s": {"300 K": [0.064, 0.63, 6.0, null], "600 K": [0.062, 0.61, 5.8, null], "900 K": [0.059, 0.59, 5.7, null]}, "conductivity_over_relaxation_time_by_axis_1e18_per_ohm_m_s": {"a": {"300 K": [0.066, 0.65, 6.1, null], "600 K": [0.063, 0.63, 6.0, null], "900 K": [0.061, 0.61, 5.8, null]}, "c": {"300 K": [0.06, 0.6, 5.6, null], "600 K": [0.058, 0.58, 5.5, null], "900 K": [0.056, 0.56, 5.3, null]}}, "fermi_level_above_the_conduction_band_bottom_eV": {"300 K": [-0.05, 0.02, 0.17, null], "600 K": [-0.16, -0.03, 0.16, null], "900 K": [-0.28, -0.1, 0.13, null]}, "conductivity_mass_in_electron_masses": {"300 K": [0.44, 0.44, 0.47, null], "600 K": [0.46, 0.46, 0.48, null], "900 K": [0.47, 0.48, 0.5, null]}, "seebeck_mass_in_electron_masses": {"300 K": [0.43, 0.43, 0.44, null], "600 K": [0.44, 0.44, 0.44, null], "900 K": [0.44, 0.44, 0.45, null]}, "highest_power_factor_over_relaxation_time_1e10_W_per_m_K2_s": {"300 K": 2.7, "600 K": 7.4, "900 K": 13}, "doping_at_that_power_factor_per_cm3": {"300 K": 3e+19, "600 K": 7e+19, "900 K": 1e+20}, "seebeck_coefficient_at_that_power_factor_microvolt_per_K": {"300 K": -131, "600 K": -136, "900 K": -137}, "gap_of_these_bands_eV": 5.04}, "structure": {"cell": {"a": 5.554, "c": 19.77}, "sites": [["Sr", "6c", 0, 0, 0.2015], ["Ca", "3a", 0, 0, 0], ["As", "6c", 0, 0, 0.4035], ["O", "6c", 0, 0, 0.3193], ["O", "18h", 0.1669, 0.8331, 0.0982]], "relaxed_in": "r²SCAN", "starting_structure": "a calculated one, made by putting other elements into a structure from the Materials Project or the Crystallography Open Database and relaxing it with the learned potential PET-OMat"}, "ground_state": {"method": "r²SCAN", "program": "dft", "energy_above_hull_meV_per_atom": 18, "magnetic_order": "none"}, "notes_on_the_results": {"notes": ["The bands have a gap of 5.04 eV, against a gap of 5.04 eV without spin–orbit coupling.", "Within 0.3 eV of their bottom, the conduction bands have minima at Γ (one valley).", "A null Seebeck coefficient at one doping is where the Fermi level would lie over 0.5 eV beyond the gap, which wasn't calculated."]}, "run_times": {"this_property": ["r²SCAN+SOC single point with band energies, 3 runs (13 atoms, 4×4×4 k-mesh): from 8 s (bands at 22 k-points) to 31 s (bands at 84 k-points) on 16 vCPUs (Intel Xeon), summing to 53 s.", "BoltzTraP2, band interpolation and Boltzmann transport (13 atoms, 11 bands, 98 irreducible k-points): 6 s on 4 vCPUs (Intel Xeon).", "BoltzTraP2, band interpolation and search for valleys (13 atoms, 11 bands, 98 irreducible k-points): 3 s on 4 vCPUs (Intel Xeon).", "Together these used 15 vCPU-minutes."]}}